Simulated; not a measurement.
{"formula": "MgHf4Zr5", "space_group": "P4/mmm", "property": "plasma frequency and Fermi velocity", "method": {"name": "r²SCAN", "program": "The DFT code and BoltzTraP2 26.3.1", "known_error": "In our tests on 28 metals, its plasma frequencies missed the measured ones by 13% in the median and were mostly too high, most of all in the magnets Fe and FeSn, at 1.7 and 2.6 times the measured."}, "notes": ["BoltzTraP2 interpolated the bands from 600 irreducible k-points. The sums over the Fermi surface are at 300 K, without spin–orbit coupling. The plasma frequency is Drude's, unscreened. All electrons are taken to have one mean free path λ, which isn't calculated. Correlations that make electrons heavier are left out."], "values": {"plasma_frequency_eV": 4.15, "rms_fermi_velocity_1e5_m_per_s": 3.67, "resistivity_times_mean_free_path_1e-16_ohm_m2": 11.5, "lowest_plasma_frequency_eV": 2.81, "highest_plasma_frequency_eV": 4.68, "resistivity_times_mean_free_path_along_best_axis_1e-16_ohm_m2": 8.85, "resistivity_times_mean_free_path_along_worst_axis_1e-16_ohm_m2": 28.2}, "structure": {"cell": {"a": 3.172, "c": 22.815}, "sites": [["Mg", "1a", 0, 0, 0], ["Hf", "2g", 0, 0, 0.2015], ["Hf", "2g", 0, 0, 0.401], ["Zr", "1d", 0.5, 0.5, 0.5], ["Zr", "2h", 0.5, 0.5, 0.1059], ["Zr", "2h", 0.5, 0.5, 0.3016]], "relaxed_in": "r²SCAN", "starting_structure": "a calculated one from the Alexandria database"}, "ground_state": {"method": "r²SCAN", "program": "dft", "energy_above_hull_meV_per_atom": 73, "magnetic_order": "none"}, "notes_on_the_results": {"notes": ["The plasma frequency is 4.68 eV in the ab plane and 2.81 along c, with a root mean square of 4.15. On their own k-mesh, these sums have 1.13 states per eV and atom at the Fermi level.", "The resistivity times λ is 8.85 × 10⁻¹⁶ Ω m² in the ab plane and 28.2 along c, with a harmonic mean of 11.5."]}, "run_times": {"this_property": ["r²SCAN single point with band energies (10 atoms, 196 k-points, bands at 55 k-points): 37 s on 4 vCPUs (Intel Xeon).", "r²SCAN single point with band energies, 6 runs (10 atoms, 196 k-points): from 9 s (bands at 108 k-points) to 27 s (bands at 320 k-points) on 16 vCPUs (AMD EPYC), summing to 2.1 min.", "BoltzTraP2, band interpolation and Boltzmann transport, 4 runs (10 atoms, 13 bands): from 4 s (55 irreducible k-points) to 8 s (600 irreducible k-points) on 4 vCPUs (Intel Xeon), summing to 21 s.", "Together these used 37 vCPU-minutes."]}}